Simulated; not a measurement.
{"formula": "YCo2As2", "space_group": "P4/nmm", "property": "plasma frequency and Fermi velocity", "method": {"name": "r²SCAN", "program": "Our DFT code and BoltzTraP2 26.3.1", "known_error": "In our tests on 28 metals, its plasma frequencies missed the measured ones by 13% in the median and were mostly too high, most of all in the magnets Fe and FeSn, at 1.7 and 2.6 times the measured."}, "notes": ["BoltzTraP2 interpolated the bands from 135 irreducible k-points. The sums over the Fermi surface are at 300 K, without spin–orbit coupling. The plasma frequency is Drude's, unscreened. All electrons are taken to have one mean free path λ, which isn't calculated. Correlations that make electrons heavier are left out.", "These are the figures of the magnetic order that is given, and can change much with that order.", "The remaining notes are on the crystal's structure and ground state.", "r²SCAN puts the magnetic metals Cr, Fe and Co too low in energy beside many of their compounds, so one that has been made can seem unstable, most of all where that element is among its competing phases.", "r²SCAN can give a metal moments that are too large, or that the real one lacks, and can choose the wrong order."], "caution": "The crystal's structure or ground state is in some doubt; see the notes after the results.", "values": {"plasma_frequency_eV": 3.98, "rms_fermi_velocity_1e5_m_per_s": 4.57, "resistivity_times_mean_free_path_1e-16_ohm_m2": 15.0, "lowest_plasma_frequency_eV": 2.44, "highest_plasma_frequency_eV": 4.56, "resistivity_times_mean_free_path_along_best_axis_1e-16_ohm_m2": 11.5, "resistivity_times_mean_free_path_along_worst_axis_1e-16_ohm_m2": 36.9, "spin_polarisation_of_current_percent": 26}, "structure": {"origin_choice": 2, "cell": {"a": 4.093, "c": 9.243}, "sites": [["Y", "2c", 0.25, 0.25, 0.2519], ["Co", "2a", 0.75, 0.25, 0], ["Co", "2c", 0.25, 0.25, 0.6144], ["As", "2b", 0.75, 0.25, 0.5], ["As", "2c", 0.25, 0.25, 0.8667]], "relaxed_in": "r²SCAN", "starting_structure": "a calculated one from the Alexandria database"}, "ground_state": {"method": "r²SCAN", "program": "our DFT code", "energy_above_hull_meV_per_atom": 116, "magnetic_order": "ferromagnetic", "kind_of_order_is_decided_in_this_method": false}, "repeats": [{"of": "a sum over the Fermi surface", "report": ["Fermi surface at 300 K, on the structure that our DFT code relaxed, by BoltzTraP2 on VASP's bands in r²SCAN without spin–orbit coupling.", "The plasma frequency is 4.57 eV in the ab plane and 2.43 along c, with a root mean square of 3.98. The root-mean-square velocity is 4.59 × 10⁵ m/s.", "With one mean free path for all electrons, the resistivity times that path is 11.6 × 10⁻¹⁶ Ω m² in the ab plane and 37.7 along c, with a harmonic mean of 15.0.", "The mean plasma frequency is 3.17 eV for the majority spin and 2.42 eV for the minority spin, which add in squares. In this sum the two have 0.21 and 0.24 states per eV and atom, with root-mean-square velocities of 5.34 and 3.81 × 10⁵ m/s. With one relaxation time, the current's spin polarisation is 26%, in favour of the majority spin.", "Each run chooses its own uniform k-mesh, which here has 1,280 points, so part of any difference from another run may be the mesh's."], "run_times": {"this_calculation": ["BoltzTraP2, band interpolation and Boltzmann transport, 2 runs (10 atoms, 13 bands): 7 s (60 irreducible k-points) and 7 s (135 irreducible k-points) on 4 vCPUs (AMD EPYC)."]}}], "notes_on_the_results": {"notes": ["The plasma frequency is 4.56 eV in the ab plane and 2.44 along c, with a root mean square of 3.98.", "The resistivity times λ is 11.5 × 10⁻¹⁶ Ω m² in the ab plane and 36.9 along c, with a harmonic mean of 15.0.", "The mean plasma frequency is 3.16 eV for the majority spin and 2.42 eV for the minority spin, which add in squares. In these sums the two spins have 0.21 and 0.24 states per eV and atom, with root-mean-square velocities of 5.31 and 3.81 × 10⁵ m/s. With one relaxation time, the current's spin polarisation is 26%, in favour of the majority spin.", "The remaining notes are on the crystal's structure and ground state.", "Another structure of this formula, one built by analogy with a form of CeCo₂As₂, in space group I4/mmm, lies 13 meV per atom below the crystal.", "The magnetic order is undecided, since the lowest states are too close to rank with confidence."]}, "run_times": {"this_property": ["Our DFT code, r²SCAN single point with band energies, 3 runs (10 atoms, 576 k-points, spin-polarised): from 13 s (bands at 60 k-points) to 45 s (bands at 320 k-points) on 16 vCPUs (AMD EPYC), summing to 73 s.", "BoltzTraP2, band interpolation and Boltzmann transport, 2 runs (10 atoms): 6 s (12 bands, 60 irreducible k-points) and 7 s (13 bands, 135 irreducible k-points) on 4 vCPUs (AMD EPYC).", "Together these used 20 vCPU-minutes."]}}